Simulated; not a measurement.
{"formula": "Ge(BF4)2", "space_group": "C2", "property": "Pockels effect", "method": {"name": "r²SCAN perturbation theory for χ⁽²⁾, the Raman tensors and the Born charges, and r²SCAN+rVV10 finite displacements for the vibrations at Γ, in a clamped cell at 0 K and at low optical frequency", "program": "The DFT code, with our own scripts for combining those by Veithen, Gonze and Ghosez's formula", "known_error": "In our tests on ten bulk crystals with gaps over 1.5 eV in r²SCAN, a main entry was typically 16% from the measured one and 0.6 to 1.3 times it, but three or four times off against films of AlN and GaN, and other entries were rougher."}, "notes": ["r is in Voigt's notation, with x along a, y along b and z normal to both. Symmetry gives the entries that aren't listed, and all change sign in the inverted crystal.", "Each largest value is over all polarisations of the light and directions of the field. The field's sense, which isn't given, is the one that makes r positive, and its parts' signs follow that.", "A field E changes the refractive index n by −n³rE/2.", "The electrons' and the ions' parts are given for the six largest entries only.", "The remaining notes are on the crystal's structure and ground state.", "The gap of a halide in r²SCAN+rVV10 is typically 25 to 35% too narrow, by our tests."], "values": {"largest_r_pm_per_V": 10.7, "largest_n3r_pm_per_V": 35.1, "largest_n3r_over_the_permittivity_along_the_field_pm_per_V": 2.94, "of_the_largest_r": {"light_polarised": "at θ = 57° from z and φ = 123° from x", "field": "at θ = 55° from z and φ = 164° from x", "electrons_part_pm_per_V": 0.5, "ions_part_pm_per_V": 10.2, "clamped_permittivity_along_the_field": 18.9, "vibrations_that_give_most": [{"frequency_cm-1": 83, "part_pm_per_V": 5.2, "kinetic_energy": "57% on F and 42% on Ge"}, {"frequency_cm-1": 105, "part_pm_per_V": 2.02, "kinetic_energy": "84% on F and 14% on Ge"}, {"frequency_cm-1": 135, "part_pm_per_V": 1.62, "kinetic_energy": "85% on F and 15% on Ge"}]}, "of_the_largest_n3r_over_the_permittivity": {"light_polarised": "at θ = 52° from z and φ = 127° from x", "field": "at θ = 63° from z and φ = 103° from x", "refractive_index": 1.49, "r_pm_per_V": 6.53, "electrons_part_pm_per_V": 0.41, "ions_part_pm_per_V": 6.12, "clamped_permittivity_along_the_field": 7.34, "vibrations_that_give_most": [{"frequency_cm-1": 83, "part_pm_per_V": 1.97, "kinetic_energy": "57% on F and 42% on Ge"}, {"frequency_cm-1": 221, "part_pm_per_V": 1.18, "kinetic_energy": "66% on F and 31% on Ge"}]}, "r_pm_per_V": {"r61": 6.28, "r41": -5.8, "r43": 5.59, "r63": -2.88, "r32": 1.95, "r22": 1.68, "r12": 1.54, "r52": -1.31}, "electrons_parts_pm_per_V": {"r61": -0.1, "r41": -0.44, "r43": 0.24, "r63": -0.43, "r32": 0.22, "r22": -0.32}, "ions_parts_pm_per_V": {"r61": 6.37, "r41": -5.37, "r43": 5.35, "r63": -2.45, "r32": 1.73, "r22": 2.0}, "refractive_indices_for_light_polarised": {"along b": 1.45, "at θ = 30° from z and φ = 0° from x": 1.501, "at θ = 60° from z and φ = 180° from x": 1.52}}, "structure": {"cell": {"a": 9.132, "b": 5.015, "c": 6.019, "beta": 112.21}, "sites": [["Ge", "2a", 0, 0, 0], ["B", "4c", 0.1973, 0.8234, 0.6903], ["F", "4c", 0.1269, 0.3123, 0.1818], ["F", "4c", 0.1367, 0.603, 0.7552], ["F", "4c", 0.1498, 0.0577, 0.7763], ["F", "4c", 0.1666, 0.8443, 0.4509]], "relaxed_in": "r²SCAN+rVV10", "starting_structure": "a guess, made by putting other elements into another crystal's structure, and relaxing or resizing it with learned potentials"}, "ground_state": {"method": "r²SCAN+rVV10", "program": "dft", "energy_above_hull_meV_per_atom": 1, "magnetic_order": "none"}, "notes_on_the_results": {"notes": ["The electrons' response keeps r²SCAN's own gap, which is about 6.4 eV on its k-mesh, though a mesh can miss the band edges. The cell is clamped, as above its acoustic resonances, so the part that a piezoelectric strain adds is left out.", "The product n³r is largest for about the same light and field as r."]}, "run_times": {"this_property": ["r²SCAN DFPT Raman tensors and χ⁽²⁾ with their ground state (11 atoms, 3×3×3 k-mesh, 4×4×4 k-mesh for the density and further k-points of its own for the field's response): 27 s on 16 vCPUs (Intel Xeon).", "r²SCAN+rVV10 finite-difference Γ-point phonons with their ground state (11 atoms, 72 k-points): 78 s on 16 vCPUs (Intel Xeon).", "r²SCAN DFPT permittivity and Born charges with their ground state (11 atoms, 72 k-points, further k-points of its own for the field's response): 10 s on 16 vCPUs (AMD EPYC).", "Together these used 31 vCPU-minutes."]}}